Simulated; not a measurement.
{"formula": "NbCuGa", "space_group": "I4/mmm", "property": "orbital make-up of the electronic states", "method": {"name": "r²SCAN, with Löwdin's projections of the states", "program": "our DFT code", "known_error": "In our tests on 61 crystals, our DFT code and VASP agreed within 0.05 eV on a centre and 1 point on a share nine times in ten, but another choice of orbitals often changes a share by 10 to 60% of itself, and typically moves a centre by 0.1 eV, or by 0.3 for an early metal's d and 0.7 for a metal's p."}, "notes": ["Our DFT code projects the states on free atoms' orbitals, made orthogonal by Löwdin's method, and our own script averages over energy, so counts and shares are approximate.", "A shell's centre is the mean energy of the middle 80% of its filled states, over all its element's atoms, and its marks are the means around their 10% and 90% points. Its count includes its share of the bonds, so a formally empty shell has one too.", "Energies are from the Fermi level, and states are counted down to −12 eV, or −17 for Nb 4d, Ga 4s and Ga 4p. A shell may have gaps between its marks, so its centre is a mean and needn't be a level. Weight in a distant band can pull a mark far out, and the centre too.", "Densities of states are of both spins, and are converged to about 5%, except beside narrow peaks and in dips. Those at the Fermi level are averaged over about 0.1 eV, so beside a steep edge they take in its tail.", "The rest of the states lies in shells that aren't named, such as most elements' outer s, or in no orbital, as between the atoms. Most metals' empty p shells aren't projected on, so their neighbours' counts and shares take in part of that weight."], "structure": {"cell": {"a": 3.655, "c": 13.311}, "sites": [["Nb", "4e", 0, 0, 0.175], ["Cu", "4c", 0, 0.5, 0], ["Ga", "4e", 0, 0, 0.3739]], "relaxed_in": "r²SCAN", "starting_structure": "a calculated one from the Alexandria database"}, "values": {"filled_shells": {"Nb 4d": {"electrons_per_atom": 4.3, "centre_eV": -1.92, "lower_mark_eV": -5.3, "upper_mark_eV": -0.4}, "Cu 3d": {"electrons_per_atom": 9.7, "centre_eV": -3.25, "lower_mark_eV": -4.3, "upper_mark_eV": -2.0}, "Ga 4s": {"electrons_per_atom": 1.1, "centre_eV": -7.03, "lower_mark_eV": -9.1, "upper_mark_eV": -2.9}, "Ga 4p": {"electrons_per_atom": 2.5, "centre_eV": -2.99, "lower_mark_eV": -6.3, "upper_mark_eV": -0.8}}, "states_at_the_fermi_level_per_eV_per_atom": 0.41, "mean_states_per_eV_per_atom_in_ranges_from_the_fermi_level": {"−1.5 to 0 eV": 0.79, "−0.3 to 0 eV": 0.42, "0 to 0.3 eV": 0.4, "0 to 1.5 eV": 0.33}, "shares_at_the_fermi_level_percent": {"Nb 4d": 69, "Ga 4p": 13, "Cu 3d": 9, "Ga 4s": 2, "the rest": 7}, "states_at_the_fermi_level_per_eV_per_atom_of_its_element": {"Nb 4d": 0.84, "Cu 3d": 0.11, "Ga 4s": 0.022, "Ga 4p": 0.16}}, "ground_state": {"method": "r²SCAN", "program": "our DFT code", "energy_above_hull_meV_per_atom": 65, "magnetic_order": "none"}, "notes_on_the_results": {"notes": ["Within 1.5 eV of the Fermi level the density of states, per eV and atom and averaged over about 0.1 eV, is highest (1.27) at −1.40 eV. It stays above half of that from −1.83 to −0.83 eV, which reaches beyond those 1.5 eV. Within 1.5 eV of the Fermi level it is lowest (0.20) at +1.00 eV.", "The remaining notes are on the crystal's structure and ground state.", "The crystal lies 65 meV per atom above another structure of this formula, one from our own calculations in space group Cmcm."]}, "run_times": {"this_property": ["Our DFT code, r²SCAN single point with density of states (6 atoms, 10×10×10 k-mesh, 19×19×19 k-mesh for the density of states): 18 s on 16 vCPUs (AMD EPYC)."]}}